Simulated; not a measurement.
{"formula": "Tb2O2S", "space_group": "P-3m1", "property": "Seebeck coefficient against doping and temperature", "of": {"carriers": "holes"}, "method": {"name": "Boltzmann equation at a constant relaxation time, on r²SCAN's bands with spin–orbit coupling", "program": "VASP 6.6.1 and BoltzTraP2 26.3.1", "known_error": "In our only tests with gaps over 1 eV in r²SCAN, on three oxides and TiCoSb, whose gaps reach 2.2 eV, it fell short of all 14 measured coefficients, typically by a third."}, "notes": ["The bands are VASP's, with its own PAW files, since our DFT code can't give spin–orbit coupling with the PAW files that we made to hold 4f in the core. So their gap without the coupling can differ from the ground state's.", "BoltzTraP2 interpolated the bands from 129 k-points that symmetry leaves distinct, and misses further points near the edges by about 1 meV.", "Each mass is that of one parabolic band with as many holes and the same conductivity or Seebeck coefficient.", "The values without an axis are for grains of all orientations side by side.", "While one sign of carrier conducts, the coefficient depends on how the relaxation time changes with energy, and not on its length. The second set of values has scattering in proportion to the density of states, which in doped crystals missed measurements by more, nearly always falling short, and sometimes had the wrong sign.", "The highest power factor is sought among the dopings of 10¹⁷ to 10²¹ per cm³ that give the coefficient the carriers' own sign, and leave the Fermi level within 0.5 eV of the gap.", "Doping only moves the Fermi level in the static crystal's bands, which is crude at 10²¹ per cm³. Phonon drag and polarons are left out, and whether the crystal can be so doped or so heated isn't calculated.", "The remaining notes are on the crystal's structure and ground state.", "Tb is calculated as trivalent, with its 4f electrons held in the core, so their moment and levels are left out. Its PAW file is pslibrary's, regenerated with an added f projector that was set by agreement with VASP.", "Tb's filled 4f level can really lie above the anions' bands, and narrow the gap greatly.", "The gap in r²SCAN is usually too narrow, unless a real 4f level lies inside it."], "values": {"net_doping_per_cm3": [1e+18, 1e+19, 1e+20, 1e+21], "seebeck_coefficient_microvolt_per_K": {"300 K": [562, 366, 190, 67], "600 K": [675, 477, 284, 114], "900 K": [729, 531, 334, 150]}, "seebeck_coefficient_with_scattering_by_density_of_states_microvolt_per_K": {"300 K": [480, 285, 119, 43], "600 K": [597, 400, 213, 78], "900 K": [662, 465, 272, 106]}, "seebeck_coefficient_by_axis_microvolt_per_K": {"a": {"300 K": [564, 368, 192, 68], "600 K": [677, 479, 286, 115], "900 K": [730, 531, 335, 149]}, "c": {"300 K": [542, 346, 169, 48], "600 K": [646, 449, 257, 103], "900 K": [716, 519, 324, 162]}}, "conductivity_over_relaxation_time_1e18_per_ohm_m_s": {"300 K": [0.023, 0.23, 2.2, 21], "600 K": [0.021, 0.21, 2.1, 20], "900 K": [0.02, 0.2, 2.0, 19]}, "conductivity_over_relaxation_time_by_axis_1e18_per_ohm_m_s": {"a": {"300 K": [0.032, 0.32, 3.1, 30], "600 K": [0.03, 0.3, 3.0, 28], "900 K": [0.028, 0.28, 2.8, 26]}, "c": {"300 K": [0.0052, 0.051, 0.46, 2.9], "600 K": [0.0039, 0.039, 0.37, 2.8], "900 K": [0.0033, 0.033, 0.32, 2.7]}}, "fermi_level_below_the_valence_band_top_eV": {"300 K": [-0.1, -0.04, 0.04, 0.18], "600 K": [-0.26, -0.14, -0.02, 0.16], "900 K": [-0.45, -0.27, -0.09, 0.14]}, "conductivity_mass_in_electron_masses": {"300 K": [1.2, 1.2, 1.3, 1.4], "600 K": [1.3, 1.3, 1.3, 1.4], "900 K": [1.4, 1.4, 1.4, 1.5]}, "seebeck_mass_in_electron_masses": {"300 K": [1.7, 1.7, 1.9, 2.3], "600 K": [2.0, 2.0, 2.1, 2.1], "900 K": [2.1, 2.1, 2.1, 2.0]}, "highest_power_factor_over_relaxation_time_1e10_W_per_m_K2_s": {"300 K": 11, "600 K": 27, "900 K": 42}, "doping_at_that_power_factor_per_cm3": {"300 K": 5e+20, "600 K": 6e+20, "900 K": 9e+20}, "seebeck_coefficient_at_that_power_factor_microvolt_per_K": {"300 K": 100, "600 K": 146, "900 K": 161}, "gap_of_these_bands_eV": 3.3}, "structure": {"cell": {"a": 3.812, "c": 6.618}, "sites": [["Tb", "2d", "1/3", "2/3", 0.2827], ["O", "2d", "1/3", "2/3", 0.6289], ["S", "1a", 0, 0, 0]], "relaxed_in": "r²SCAN", "starting_structure": "a calculated one from the Materials Project"}, "ground_state": {"method": "r²SCAN", "program": "our DFT code", "energy_above_hull_meV_per_atom": 0, "magnetic_order_without_4f_moments": "none"}, "notes_on_the_results": {"notes": ["The bands have a gap of 3.30 eV, against a gap of 3.36 eV without spin–orbit coupling. The 4f electrons of Tb are held in the core. That leaves out their moments, which would scatter the carriers, and their levels, which may lie in the gap and trap them.", "Within 0.3 eV of their top, the valence bands have maxima at A (one valley) and at A (one valley, 0.10 eV lower). Valleys with a barrier of under 15 meV between them count as one."]}, "run_times": {"this_property": ["VASP, r²SCAN single point, 2 runs (5 atoms): 15 s (75 k-points, light settings) and 32 s (288 k-points) on 4 vCPUs (Intel Xeon).", "VASP, r²SCAN single point with band energies (5 atoms, 144 k-points, bands at 155 k-points): 71 s on 4 vCPUs (Intel Xeon).", "VASP, r²SCAN+SOC single point with band energies, 2 runs (5 atoms, 144 k-points): 2.6 min (bands at 96 k-points) and 3.1 min (bands at 69 k-points) on 16 vCPUs.", "BoltzTraP2, band interpolation and Boltzmann transport (5 atoms, 4 bands, 129 irreducible k-points): 3 s on 4 vCPUs (AMD EPYC).", "BoltzTraP2, band interpolation and search for valleys (5 atoms, 4 bands, 129 irreducible k-points): 2 s on 4 vCPUs (AMD EPYC).", "Together these used 1.7 vCPU-hours."]}}